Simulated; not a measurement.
{"formula": "VBSe3", "space_group": "R-3", "property": "orbital make-up of the electronic states", "method": {"name": "r²SCAN+rVV10, with Löwdin's projections of the states", "program": "our DFT code", "known_error": "In our tests on 61 crystals, our DFT code and VASP agreed within 0.05 eV on a centre and 1 point on a share nine times in ten, but another choice of orbitals often changes a share by 10 to 60% of itself, and typically moves a centre by 0.1 eV, or by 0.3 for an early metal's d and 0.7 for a metal's p."}, "notes": ["Our DFT code projects the states on free atoms' orbitals, made orthogonal by Löwdin's method, and our own script averages over energy, so counts and shares are approximate.", "A shell's centre is the mean energy of the middle 80% of its filled states, over all its element's atoms, and its marks are the means around their 10% and 90% points. Its count includes its share of the bonds, so a formally empty shell has one too.", "Energies are from the Fermi level, and states are counted down to −17 eV. A shell may have gaps between its marks, so its centre is a mean and needn't be a level. Weight in a distant band can pull a mark far out, and the centre too.", "Densities of states are of both spins, and are converged to about 5%, except beside narrow peaks and in dips. Those at the Fermi level are averaged over about 0.1 eV, so beside a steep edge they take in its tail.", "The rest of the states lies in shells that aren't named, such as most elements' outer s, or in no orbital, as between the atoms. Most metals' empty p shells aren't projected on, so their neighbours' counts and shares take in part of that weight.", "These states are calculated without spin–orbit coupling, which would split Se 4p.", "The remaining notes are on the crystal's structure and ground state.", "Without a U, r²SCAN+rVV10 can turn an insulating sulfide or selenide with moments into a metal, as r²SCAN did GaV₄S₈ in our tests, though most such metals had no gap in HSE06 either.", "r²SCAN+rVV10 can give a metal moments that are too large, or that the real one lacks, and can choose the wrong order."], "caution": "The crystal's structure or ground state is in some doubt; see the notes after the results.", "values": {"filled_shells": {"V 3d": {"electrons_per_atom": 3.7, "centre_eV": -1.71, "lower_mark_eV": -4.7, "upper_mark_eV": -0.2}, "B 2p": {"electrons_per_atom": 2.4, "centre_eV": null, "lower_mark_eV": null, "upper_mark_eV": -0.8}, "Se 4p": {"electrons_per_atom": 4.3, "centre_eV": -2.75, "lower_mark_eV": -5.6, "upper_mark_eV": -0.8}}, "states_at_the_fermi_level_per_eV_per_atom": 0.47, "mean_states_per_eV_per_atom_in_ranges_from_the_fermi_level": {"−1.5 to 0 eV": 0.72, "−0.3 to 0 eV": 0.85, "0 to 0.3 eV": 0.28, "0 to 1.5 eV": 0.31}, "shares_at_the_fermi_level_percent": {"V 3d": 50, "Se 4p": 37, "B 2p": 8, "the rest": 5}, "states_at_the_fermi_level_per_eV_per_atom_of_its_element": {"V 3d": 1.19, "B 2p": 0.18, "Se 4p": 0.29}}, "structure": {"cell": {"a": 6.017, "c": 17.923}, "sites": [["V", "6c", 0, 0, 0.1669], ["B", "6c", 0, 0, 0.4522], ["Se", "18f", 0.0008, 0.323, 0.5834]], "relaxed_in": "r²SCAN+rVV10", "starting_structure": "a calculated one from the Alexandria database"}, "ground_state": {"method": "r²SCAN+rVV10", "program": "our DFT code", "energy_above_hull_meV_per_atom": 67, "magnetic_order": "ferromagnetic", "kind_of_order_is_decided_in_this_method": false}, "notes_on_the_results": {"notes": ["Part of B 2p lies far down, among the s bands, which pull its lower mark down to −13.1 eV, and can pull its centre too, which comes out at −5.41 eV, so neither is given as a value.", "Within 1.5 eV of the Fermi level the density of states, per eV and atom and averaged over about 0.1 eV, is highest (0.98) at −1.25 eV. Within 1.5 eV of the Fermi level it is lowest (0.064) at +0.45 eV.", "The remaining notes are on the crystal's structure and ground state.", "The magnetic order is undecided, since the lowest states are too close to rank with confidence."]}, "run_times": {"this_property": ["Our DFT code, r²SCAN+rVV10 single point with density of states (10 atoms, 7×7×7 k-mesh, 13×13×13 k-mesh for the density of states, spin-polarised): 68 s on 16 vCPUs (AMD EPYC)."]}}